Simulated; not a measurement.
{"formula": "Ca2HfWO6", "space_group": "P2_1/c", "property": "orbital make-up of the electronic states", "method": {"name": "r²SCAN+U (U = 3 eV on W), with Löwdin's projections of the states", "program": "our DFT code", "known_error": "In our tests on eleven compounds of Cr to Ni, VASP's U, which acts on other orbitals than our DFT code's, gave the d states 1 to 9 points more of the valence edge, in one made the lowest empty state another band's, and moved the d states' centre up by up to 0.4 eV and the anion's p down by up to 0.6 in the five where those were compared, while another choice of orbitals often changes a share by 10 to 60% of itself."}, "notes": ["Our DFT code projects the states on free atoms' orbitals, made orthogonal by Löwdin's method, and our own script averages over energy, so counts and shares are approximate.", "A shell's centre is the mean energy of the middle 80% of its filled states, over all its element's atoms, and its marks are the means around their 10% and 90% points. Its count includes its share of the bonds, so a formally empty shell has one too.", "What a shell has below the lowest energy that is counted, as in the 2s bands of N, O and F, is left out, so its count can be short.", "Energies are from the valence-band top, and states are counted down to −12 eV. A shell may have gaps between its marks, so its centre is a mean and needn't be a level. Weight in a distant band can pull a mark far out, and the centre too.", "The U lowers the filled states of the shell that it acts on and raises the empty ones, so these figures depend on its size.", "The shares of the highest filled and the lowest empty state are means over any states that are degenerate with them. Those within 0.3 eV can differ, since a flatter band nearby can outweigh that state.", "The rest of the states lies in shells that aren't named, such as most elements' outer s, or in no orbital, as between the atoms. Most metals' empty p shells aren't projected on, so their neighbours' counts and shares take in part of that weight.", "The empty d shell of Ca is projected on for the shares, and not for the counts.", "The d shell of Ca is wide enough to take in part of the neighbours' states, so its weight in the filled states can be too high.", "These states are calculated without spin–orbit coupling, which would split Hf 5d and W 5d.", "The remaining notes are on the crystal's structure and ground state.", "The gap in r²SCAN+U may be too narrow, but a U on Mo or W can also open a gap in a crystal that is really a metal.", "The magnetic orders were compared without spin–orbit coupling, which is strong on W, and can change which is lowest.", "r²SCAN+U can choose the wrong magnetic order, or give one to a crystal that really has none."], "caution": "The crystal's structure or ground state is in some doubt; see the notes after the results.", "values": {"filled_shells": {"Hf 5d": {"electrons_per_atom": 1.8, "centre_eV": -5.22, "lower_mark_eV": -6.6, "upper_mark_eV": -3.0}, "W 5d": {"electrons_per_atom": 3.6, "centre_eV": -4.16, "lower_mark_eV": -6.7, "upper_mark_eV": -0.2}, "O 2p": {"electrons_per_atom": 5.1, "centre_eV": -4.29, "lower_mark_eV": -6.3, "upper_mark_eV": -2.9}}, "shares_within_0.3_eV_of_the_valence_band_top_percent": {"W 5d": 55, "O 2p": 37, "Hf 5d": 3, "Ca 3d": 2, "the rest": 3}, "shares_within_0.3_eV_of_the_conduction_band_bottom_percent": {"W 5d": 70, "O 2p": 16, "Hf 5d": 8, "Ca 3d": 4, "the rest": 2}, "shares_of_the_highest_filled_state_percent": {"W 5d": 52, "O 2p": 42, "Ca 3d": 2, "Hf 5d": 1, "the rest": 2}, "shares_of_the_lowest_empty_state_percent": {"W 5d": 66, "O 2p": 14, "Hf 5d": 14, "Ca 3d": 5, "the rest": 1}}, "structure": {"cell": {"a": 5.537, "b": 5.702, "c": 9.626, "beta": 125.27}, "sites": [["Ca", "4e", 0.2655, 0.052, 0.7494], ["Hf", "2a", 0, 0, 0], ["W", "2d", 0.5, 0, 0.5], ["O", "4e", 0.1525, 0.034, 0.2538], ["O", "4e", 0.2538, 0.7062, 0.056], ["O", "4e", 0.3555, 0.2084, 0.0524]], "relaxed_in": "r²SCAN+U (U = 3 eV on W)", "starting_structure": "a guess, made by putting other elements into a known structure and scaling its cell"}, "ground_state": {"method": "r²SCAN+U", "program": "our DFT code", "energy_above_hull_meV_per_atom": 60, "magnetic_order": "antiferromagnetic"}, "notes_on_the_results": {"notes": ["The remaining notes are on the crystal's structure and ground state.", "The lowest calculated mixture of competing phases rests on the fitted energy of W, with which that metal's compounds are usually off by 0.1 eV for each of its atoms, and seldom by over 0.3. Alloys and other metal-rich compounds of W are left out in r²SCAN+U, and one of them might lower the mixture.", "The electrons with a U may settle in several states, and this is the lowest that a search found in this cell."]}, "run_times": {"this_property": ["Our DFT code, r²SCAN+U single point with density of states, 2 runs (40 atoms, 60 k-points, 350-point k-mesh for the density of states, spin-polarised): 11 to 12 min each on 16 vCPUs (AMD EPYC).", "Of these, the runs added for the analysis of the shells (methods run: r²SCAN+U) used 2.9 vCPU-hours.", "Of these, the runs added for the analysis of the band edges (methods run: r²SCAN+U) used 3.2 vCPU-hours.", "A calculation may also rest on runs that weren't added for it."]}}